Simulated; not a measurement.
{"formula": "NaCa2ScTe4", "space_group": "P2/m", "property": "spin–orbit splittings at the band edges", "method": {"name": "r²SCAN with spin–orbit coupling", "program": "dft", "known_error": "In our tests on 11 semiconductors with no atom heavier than tellurium, r²SCAN's split-off energies were typically 5% under the measured ones (in Carrier and Wei, arXiv:cond-mat/0403409), while its gaps are usually too narrow, and its spin splittings have had only one test against measurement (Sakano et al., arXiv:1205.3005)."}, "notes": ["The bands, and so the gap, were made self-consistent with spin–orbit coupling, with no atom moved.", "The crystal has an inversion, which with time reversal keeps every level twofold, so no band's spins are split.", "The remaining notes are on the crystal's structure and ground state.", "Without spin–orbit coupling, a narrow gap in r²SCAN+rVV10 of a compound of Sb, Te, Hg or Tl can be too wide as well as too narrow.", "With spin–orbit coupling a gap in r²SCAN+rVV10 is usually too narrow, so it needn't be nearer the real one than the gap without."], "values": {"r²SCAN_gap_without_the_coupling_eV": 0.76, "r²SCAN_gap_with_the_coupling_eV": 0.5, "valence_top_at": "Γ", "conduction_bottom_at": "Γ", "valence_spin_splitting_meV": 0, "valence_spin_splitting_coefficient_α_eV_Å": 0, "conduction_spin_splitting_meV": 0, "conduction_spin_splitting_coefficient_α_eV_Å": 0}, "structure": {"cell": {"a": 7.52, "b": 4.377, "c": 7.634, "beta": 108.64}, "sites": [["Na", "1a", 0, 0, 0], ["Ca", "1e", 0.5, 0.5, 0], ["Ca", "1g", 0.5, 0, 0.5], ["Sc", "1f", 0, 0.5, 0.5], ["Te", "2m", 0.2323, 0, 0.7346], ["Te", "2n", 0.2403, 0.5, 0.2613]], "relaxed_in": "r²SCAN+rVV10", "starting_structure": "a calculated one from the Alexandria database"}, "ground_state": {"method": "r²SCAN+rVV10", "program": "dft", "energy_above_hull_meV_per_atom": 63, "magnetic_order": "none"}, "notes_on_the_results": {"notes": ["Without the coupling, the valence edge at Γ has three levels within 174 meV. With it, the second pair of levels there lies 105 meV lower than the first, and the third 935 meV lower. The closest fit to one threefold level has a split-off energy of 873 meV. That doesn't count as a value, since without the coupling another level lies 854 meV lower, and the coupling here may be strong enough to mingle the two.", "Without the coupling, the conduction edge isn't a threefold level that lies clear of the other bands, so it gets no split-off energy."]}, "run_times": {"this_property": ["r²SCAN single point, 2 runs (8 atoms): 5 s (36 k-points) and 22 s (168 k-points) on 4 vCPUs (Intel Xeon).", "r²SCAN single point with band energies (8 atoms, 96 k-points, bands at 134 k-points): 13 s on 16 vCPUs (Intel Xeon).", "r²SCAN single point with band energies (8 atoms, 96 k-points, bands at 5 k-points): 14 s on 4 vCPUs (Intel Xeon).", "r²SCAN+SOC single point with band energies (8 atoms, 54 k-points, with a search for the band edges over many further k-points): 19 s on 16 vCPUs (Intel Xeon).", "Together these used 11 vCPU-minutes."]}}